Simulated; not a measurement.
{"formula": "Ba2NiIrIn4", "space_group": "Amm2", "property": "plasma frequency and Fermi velocity", "method": {"name": "r²SCAN", "program": "The DFT code and BoltzTraP2 26.3.1", "known_error": "In our tests on 28 metals, its plasma frequencies missed the measured ones by 13% in the median and were mostly too high, most of all in the magnets Fe and FeSn, at 1.7 and 2.6 times the measured."}, "notes": ["BoltzTraP2 interpolated the bands from 3285 irreducible k-points. The sums over the Fermi surface are at 300 K, without spin–orbit coupling. The plasma frequency is Drude's, unscreened. All electrons are taken to have one mean free path λ, which isn't calculated. Correlations that make electrons heavier are left out."], "structure": {"cell": {"a": 7.938, "b": 4.471, "c": 11.756}, "sites": [["Ba", "2a", 0, 0, 0], ["Ba", "2b", 0.5, 0, 0.0937], ["Ni", "2a", 0, 0, 0.2659], ["Ir", "2b", 0.5, 0, 0.826], ["In", "4c", 0.1887, 0, 0.7152], ["In", "4c", 0.3019, 0, 0.3734]], "relaxed_in": "r²SCAN", "starting_structure": "a calculated one from the Open Quantum Materials Database"}, "values": {"plasma_frequency_eV": 3.47, "rms_fermi_velocity_1e5_m_per_s": 4.86, "resistivity_times_mean_free_path_1e-16_ohm_m2": 20.8, "lowest_plasma_frequency_eV": 3.09, "highest_plasma_frequency_eV": 3.85, "resistivity_times_mean_free_path_along_best_axis_1e-16_ohm_m2": 17.4, "resistivity_times_mean_free_path_along_worst_axis_1e-16_ohm_m2": 23.7}, "ground_state": {"method": "r²SCAN", "program": "dft", "energy_above_hull_meV_per_atom": 52, "magnetic_order": "none"}, "notes_on_the_results": {"notes": ["The plasma frequency is 3.85 eV along b, 3.43 along a and 3.09 along c, with a root mean square of 3.47. On their own k-mesh, these sums have 0.51 states per eV and atom at the Fermi level.", "The resistivity times λ is 17.4 × 10⁻¹⁶ Ω m² along b, 22.3 along a and 23.7 along c, with a harmonic mean of 20.8."]}, "run_times": {"this_property": ["r²SCAN single point with band energies (8 atoms, 240 k-points, bands at 83 k-points): 29 s on 4 vCPUs (AMD EPYC).", "r²SCAN single point with band energies, 9 runs (8 atoms, 240 k-points): from 14 s (bands at 172 k-points) to 54 s (bands at 1,643 k-points) on 16 vCPUs (AMD EPYC), summing to 4.5 min.", "BoltzTraP2, band interpolation and Boltzmann transport, 4 runs (8 atoms, 5 bands): from 4 s (83 irreducible k-points) to 10 s (1,145 irreducible k-points) on 4 vCPUs (AMD EPYC), summing to 23 s.", "BoltzTraP2, band interpolation and Boltzmann transport (8 atoms, 5 bands, 3,285 irreducible k-points): 57 s on 32 vCPUs (AMD EPYC).", "Together these used 1.8 vCPU-hours."]}}